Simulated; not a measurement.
{"formula": "Tl4NpS4", "space_group": "C2/m", "property": "band gap", "method": {"name": "HSE06, without phonons or spin–orbit coupling", "program": "dft", "known_error": "We have no test on such magnets, and in our tests on four magnetic dioxides of actinides HSE06 missed the measured gap by 0.3 eV on average."}, "notes": ["The least direct gap is taken within one spin.", "HSE06 with spin–orbit coupling isn't set up here for magnets.", "Spin–orbit coupling, which is left out, splits a partly filled f shell, and may change this gap markedly.", "Coordinates of k are in the reciprocal axes of the conventional cell.", "The remaining notes are on the crystal's structure and ground state.", "A partly filled 5f shell has several states in r²SCAN, and a calculation can end in one that is up to 0.1 eV per atom above the lowest, with another gap and another ranking of the magnetic orders.", "The ground state's moments on neptunium are the spins alone, without the orbital moments that spin–orbit coupling brings. The real moments on neptunium, and their order, may be quite different, or they may vanish.", "r²SCAN puts the filled 5f levels of neptunium too high and the empty ones too low, so the real gap may be much wider than r²SCAN's.", "r²SCAN+rVV10 can choose the wrong magnetic order, or give one to a crystal that really has none."], "caution": "The crystal's structure or ground state is in some doubt; see the notes after the results.", "structure": {"cell": {"a": 13.829, "b": 4.074, "c": 10.367, "beta": 121.58}, "sites": [["Tl", "4i", 0.19, 0, 0.7629], ["Tl", "4i", 0.4181, 0, 0.6013], ["Np", "2a", 0, 0, 0], ["S", "4i", 0.1694, 0, 0.2889], ["S", "4i", 0.396, 0, 0.0574]], "relaxed_in": "r²SCAN+rVV10", "starting_structure": "a calculated one from the Alexandria database"}, "values": {"band_gap_eV": 1.6, "gap_type": "indirect", "valence_top_at": "Γ", "conduction_bottom_at": "zone-boundary point k = (0.5, 0.5, 0)", "least_direct_gap_eV": 1.99, "least_direct_gap_at": "zone-boundary point k = (0, 0, 0.5)", "band_gap_with_spin_orbit_eV": null}, "ground_state": {"method": "r²SCAN+rVV10", "program": "dft", "energy_above_hull_meV_per_atom": 0, "band_gap_eV": 0.79, "band_gap_with_spin_orbit_eV": 0.75, "magnetic_order": "ferromagnetic", "kind_of_order_is_decided_in_this_method": false}, "notes_on_the_results": {"notes": ["Both edges belong to the majority spin.", "The remaining notes are on the crystal's structure and ground state.", "The magnetic order is undecided, since the lowest states are too close to rank with confidence.", "The gap depends on the order: in r²SCAN+rVV10 and on the same k-points, another state, with opposed spins and no net moment, has a gap that is 0.05 eV wider."]}, "run_times": {"this_property": ["HSE06 single point with band energies, with its SCF unconverged (9 atoms, 30 k-points, bands at 7 k-points, spin-polarised): 37 s on 16 vCPUs (Intel Xeon).", "HSE06 single point with band energies, 2 runs (9 atoms, 30 k-points, bands at 7 k-points, spin-polarised): 2.7 to 4.7 min each on 16 vCPUs.", "PBEsol+U single point, 2 runs (9 atoms, 16 k-points, spin-polarised): 9 to 21 s each on 4 vCPUs (Intel Xeon).", "PBEsol+U search for the lowest filling of the orbitals (9 atoms, 16 k-points, spin-polarised, light settings): 2.2 min on 4 vCPUs (Intel Xeon).", "Together these used 2.3 vCPU-hours."]}}